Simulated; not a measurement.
{"formula": "RbAcSiO4", "space_group": "P2_1/m", "property": "band gap", "method": {"name": "HSE06, without phonons or spin–orbit coupling, but for the values that name the coupling", "program": "dft", "known_error": "In our tests on crystals other than halides to which it gave 4 to 6 eV, HSE06 missed 14 measured band gaps by 0.4 eV on average, nearly always too narrow, and 28 edges of absorption by as much, either way."}, "notes": ["HSE06's band edges were sought on its k-mesh, at points where the ground state's bands lie at or near their edges, and where its own levels pointed to a narrower gap. So a place that symmetry doesn't fix is usually taken from those bands, and is only rough.", "The change that spin–orbit coupling makes to the gap is from HSE06 made self-consistent with it.", "Coordinates of k are in the reciprocal axes of the conventional cell."], "values": {"band_gap_eV": 5.77, "gap_type": "indirect", "valence_top_at": "near k = (0.03, 0.31, −0.03)", "conduction_bottom_at": "Γ", "least_direct_gap_eV": 5.84, "least_direct_gap_at": "Γ", "band_gap_with_spin_orbit_eV": 5.72, "least_direct_gap_with_spin_orbit_eV": 5.82}, "structure": {"cell": {"a": 6.092, "b": 5.642, "c": 7.731, "beta": 103.39}, "sites": [["Rb", "2e", 0.2221, 0.25, 0.4374], ["Ac", "2e", 0.26, 0.25, 0.941], ["Si", "2e", 0.7298, 0.25, 0.8241], ["O", "2e", 0.8829, 0.25, 0.0313], ["O", "2e", 0.904, 0.25, 0.694], ["O", "4f", 0.4382, 0.5204, 0.1954]], "relaxed_in": "r²SCAN", "starting_structure": "a calculated one from the Alexandria database"}, "ground_state": {"method": "r²SCAN", "program": "dft", "energy_above_hull_meV_per_atom": 29, "band_gap_eV": 4.85, "band_gap_with_spin_orbit_eV": 4.81, "magnetic_order": "none"}, "run_times": {"this_property": ["HSE06 single point with band energies, 2 runs (14 atoms): 6 s (18 k-points, bands at 1 k-point) and 32 s (24 k-points, bands at 6 k-points) on 16 vCPUs.", "HSE06+SOC single point with band energies (14 atoms, 18 k-points, bands at 1 k-point): 8.7 min on 32 vCPUs (Intel Xeon).", "Together these used 4.8 vCPU-hours."]}}